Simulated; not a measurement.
{"formula": "Sr2MnSbO6", "space_group": "I4/m", "property": "electronic permittivity and Born charges", "method": {"name": "HSE06 perturbation theory, with the ions held, on the structure from r²SCAN+U (U = 1.7 eV on Mn), in its magnetic order", "program": "dft", "known_error": "In our tests of HSE06 on 15 magnetic insulators, beside four in which it gave no value or didn't finish, the electronic permittivity was typically 6% from the measured one, and no crystal's mean error was much over 10%, except in two compounds of Eu, whose values were 20 and 51% too high."}, "notes": ["The indices and the reflectance, at normal incidence, hold well below the gap and above the vibrations, and the polarisability is by Clausius and Mossotti's relation. A single permittivity is a mean over directions, and the single index and the reflectance follow from the mean electronic permittivity. The principal indices are listed lowest first, and the birefringence is their spread.", "Tensors have x along a and y in the plane of a and b, and a Born tensor is that of the atom at its site's listed position, with a row for each direction of the field. An element's sites are numbered in the structure's order.", "The structure's stability wasn't tested in HSE06.", "The values leave out spin–orbit coupling.", "The remaining notes are on the crystal's structure and ground state.", "In our tests on oxides, the gap in r²SCAN with a U missed measured ones by 0.5 eV on average, and was about as often too wide as too narrow.", "r²SCAN+U can choose the wrong magnetic order, or give one to a crystal that really has none."], "caution": "Some of these results are doubtful; see the notes after them.", "structure": {"cell": {"a": 5.459, "c": 8.385}, "sites": [["Sr", "4d", 0, 0.5, 0.25], ["Mn", "2a", 0, 0, 0], ["Sb", "2b", 0, 0, 0.5], ["O", "4e", 0, 0, 0.2665], ["O", "8h", 0.1999, 0.2915, 0]], "relaxed_in": "r²SCAN+U (U = 1.7 eV on Mn)", "starting_structure": "a calculated one from the Open Quantum Materials Database"}, "values": {"electronic_permittivity": 4.28, "refractive_index": 2.07, "principal_refractive_indices": [2.019, 2.095, 2.095], "birefringence": 0.075, "reflectance_below_the_gap": 0.121, "electronic_polarisability_Å3_per_formula_unit": 15.6, "electronic_permittivity_tensor": [[4.39, 0, 0], [0, 4.39, 0], [0, 0, 4.08]], "born_charges_e": [{"site": "Sr", "mean": 2.54, "tensor": [[2.48, 0.01, 0], [-0.01, 2.48, 0], [0, 0, 2.67]]}, {"site": "Mn", "mean": 3.74, "tensor": [[4.12, 0.36, 0], [-0.36, 4.12, 0], [0, 0, 2.98]]}, {"site": "Sb", "mean": 5.3, "tensor": [[5.78, -0.56, 0], [0.56, 5.78, 0], [0, 0, 4.34]]}, {"site": "O1", "mean": -2.23, "tensor": [[-1.93, 0.04, 0], [-0.04, -1.93, 0], [0, 0, -2.81]]}, {"site": "O2", "mean": -2.42, "tensor": [[-2.64, -1.1, 0], [-1.15, -2.85, 0], [0, 0, -1.76]]}]}, "ground_state": {"method": "r²SCAN+U", "program": "dft", "energy_above_hull_meV_per_atom": 0, "magnetic_order": "ferromagnetic"}, "notes_on_the_results": {"notes": ["Where the gap without exact exchange is narrow or closed, as it is here, HSE06's electronic permittivity can be far off.", "The remaining notes are on the crystal's structure and ground state.", "The crystal's relaxation began in space group P-1 with 10 atoms in the primitive cell, and ended within 0.03 Å of the higher symmetry of space group I4/m.", "The gap depends on the magnetic order: on the k-points of the final runs in r²SCAN+U, an order with opposed spins at +8.2 meV per Mn has a gap about 0.6 eV wider than the given order's."]}, "run_times": {"this_property": ["HSE06 single point (10 atoms, 4×4×4 k-mesh, spin-polarised): 65 s on 16 vCPUs (Intel Xeon).", "HSE06 DFPT permittivity and Born charges with their ground state (10 atoms, 4×4×4 k-mesh, further k-points of its own for the field's response, spin-polarised): 3.6 min on 16 vCPUs (Intel Xeon).", "Together these used 75 vCPU-minutes."]}}